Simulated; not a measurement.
{"formula": "LiYbPd2Sn4", "space_group": "Amm2", "property": "optical response and colour of a metal", "method": {"name": "r²SCAN", "program": "dft", "known_error": "In our tests on 21 metals, its reflectance near 633 nm missed the measured one by 4 percentage points in the median, but by 19 to 28 in copper, TiN and AuAl₂, and in an earlier test by 38 in VN."}, "notes": ["The spectrum is that of independent particles, without local fields or spin–orbit coupling. The free electrons' damping isn't calculated, but taken as 0.1 eV. The transitions between bands are smeared by 0.1 eV, and their lifetimes, which would smooth peaks and dips, are left out.", "A reflectance is a flat surface's at normal incidence, and the colour is that of its mirror reflection in daylight. They and ε are means over polarisations. The film is free-standing and has that mean ε, and the sunlight is AM1.5G. The sphere is far smaller than the wavelength, and a value for a range is a mean over photon energy.", "Correlation, which makes the electrons of a narrow f band heavier, is left out, so the real plasma energies are probably lower. r²SCAN misplaces the f levels of Yb, so the transitions from or to them are unreliable.", "The lowest plasmon is taken as the first energy at which ε₁ rises through zero with an ε₂ under 2, or under 5 if that zero is sharp. The strongest peak of energy loss can lie far higher. Over 8 eV ε₁ often grazes zero, so the plasmon can be many eV wide, and another zero could have counted. Its energy hasn't been tested against measurement.", "The remaining notes are on the crystal's structure and ground state.", "r²SCAN binds trivalent Yb too weakly, by about 0.6 eV for each Yb atom beyond its usual error, and divalent YbCl₂ by 0.4, in our tests against measurement. It also puts Yb's filled 4f levels too high, which narrows the gap of a compound of divalent Yb or closes it. r²SCAN puts grey tin, the reference for Sn, about 0.1 eV per atom too far below white tin, the metal (against the real difference in Mehl et al., arXiv:2010.07168). So a metal's formation energy can be about 0.1 eV too high for each Sn atom, as our fit to measured intermetallics also finds, with a wide scatter. That changes its energy above the hull only where elemental Sn is a competing phase."], "caution": "The crystal's structure or ground state is in some doubt; see the notes after the results.", "values": {"unscreened_plasma_energy_of_free_electrons_eV": 4.31, "least_unscreened_plasma_energy_over_polarisations_eV": 4.1, "polarisation_of_plasmon_and_onset": "none, as they are those of the mean ε", "lowest_plasmon_eV": 13.33, "interband_onset_eV": null, "reflectance_percent": {"450 nm": 51, "550 nm": 55, "633 nm": 53, "650 nm": 53}, "permittivity_at_633_nm": {"ε1": -0.38, "ε2": 19}, "interband_ε2": {"0.5 eV": 81, "0.75 eV": 44, "1 eV": 30, "1.25 eV": 21, "1.5 eV": 18, "2 eV": 18, "3 eV": 13, "5 eV": 7.2}, "plasmonic_quality_−ε1/ε2_at_633_nm": 0.02, "colour_CIELAB": {"L*": 78, "a*": -2, "b*": 2, "C*": 2}, "sunlight_absorbed_by_an_opaque_piece_percent": 40, "daylight_through_a_10_nm_film_percent": 25, "width_of_hyperbolic_range_eV": 0.0, "absorption_of_a_small_sphere_in_water_um2_per_um3": {"400 to 700 nm": 16, "700 to 1350 nm": 6.8}, "mean_interband_ε2_from_800_to_2500_nm": 35}, "structure": {"cell": {"a": 7.35, "b": 4.397, "c": 10.814}, "sites": [["Li", "2a", 0, 0, 0], ["Yb", "2b", 0.5, 0, 0.1321], ["Pd", "2a", 0, 0, 0.2627], ["Pd", "2b", 0.5, 0, 0.8565], ["Sn", "4c", 0.2034, 0, 0.7018], ["Sn", "4c", 0.289, 0, 0.4249]], "relaxed_in": "r²SCAN", "starting_structure": "a calculated one from the Open Quantum Materials Database"}, "ground_state": {"method": "r²SCAN", "program": "dft", "energy_above_hull_meV_per_atom": 21, "magnetic_order": "none"}, "notes_on_the_results": {"notes": ["The free electrons' plasma energy is 4.31 eV (4.4 along a, 4.4 along b and 4.1 along c). With the transitions between bands, the lowest plasmon lies at 13.33 eV, where the mean ε₁ rises through zero and ε₂, with the free electrons' part, is 0.64.", "The mean ε₂ of the transitions between bands is already over 1 at 0.3 eV, the lowest energy that is looked at, so no onset is given. A clear window, in which it stays under 1 just above the plasmon, is looked for only where the plasmon lies under 5 eV.", "At 633 nm, by axis, ε is −2.3 + 20i along a, 5.9 + 15i along b and −4.7 + 21i along c. Depending on the polarisation, it reflects 56% along a, 44% along b and 59% along c, a contrast of 15 points.", "The absorption of a small sphere of it in water has no strong, clear peak between 0.5 and 5 eV, but rises to 75 μm² per μm³ by 5 eV. The sphere's plasmon needs ε₁ near −3.5 and a small ε₂.", "From 1.48 eV to 3.48 eV, ε₁ is negative for one polarisation and positive for another. But to count as hyperbolic it has to be larger in size than ε₂ in both, and no such range is 0.05 eV wide. Within that stretch it comes nearest at 2.15 eV, where ε is −3.2 + 19i along a, 4.6 + 17i along b and −5.3 + 20i along c.", "The remaining notes are on the crystal's structure and ground state.", "Spin–orbit coupling takes the ground state's density of states at the Fermi level from 0.43 to 0.82 per eV per atom. So large a change may come from a sharp peak, and is then unreliable."]}, "run_times": {"this_property": ["r²SCAN single point with independent-particle optics (8 atoms, 320 k-points, 80-point k-mesh for the optics, 126 bands, k·p interpolation between the k-points): 88 s on 4 vCPUs (AMD EPYC)."]}}